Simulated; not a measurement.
{"title": "Selective deposition: MoO₂Br₂ [dibromodioxomolybdenum] on a layer of the inhibitor Hacac [acetylacetone (enol)] on amorphous Si₃N₄ with 4.3 NH₂ and 4.3 NH per nm²", "layer": {"each_molecule_binds_by": "Hacac + NH₂* → C₅H₇O₂* + NH₃", "molecules_in_the_full_cell": 4, "molecules_per_nm2": 3.4, "note": "The layer is taken as given here, whether or not it would form and last at a process's temperature."}, "notation": "A star marks what is bound to the surface, and an inhibitor's group is written as its formula in square brackets.", "series": [{"series": "Selective deposition: MoO₂Br₂ [dibromodioxomolybdenum] on a layer of Hacac [acetylacetone (enol)] on each surface", "what_changes": "the surface"}, {"series": "Selective deposition: each precursor on a layer of Hacac [acetylacetone (enol)] on amorphous Si₃N₄ with 4.3 NH₂ and 4.3 NH per nm²", "what_changes": "the precursor"}, {"series": "Selective deposition: MoO₂Br₂ [dibromodioxomolybdenum] on a layer of each inhibitor on amorphous Si₃N₄ with 4.3 NH₂ and 4.3 NH per nm²", "what_changes": "the inhibitor"}], "method": {"slab": "The slab was cut from a glass that learned NEP potentials quenched from the melt, and that r²SCAN+rVV10 relaxed to zero stress. Its lower part is held, and the cut bonds there are capped with H. The learned PET-MAD-S 1.6 annealed both the glass and the slab's top, and r²SCAN+rVV10 then chose among several forms. Learned potentials proposed the layer's packing. For this record DFT relaxed all but the 39 held atoms of the slab's 149 (Si₃₁C₂₀H₄₈N₄₂O₈), in a periodic cell of 10.73 by 10.87 Å at 87° (1.16 nm²) that is 27.5 Å high. Those atoms and that height are the full layer's.", "dft": "Plane-wave PAW DFT, with a cutoff of 540 eV (around which the plane waves fade out), the Γ point alone, Gaussian smearing of 0.01 eV and a dipole correction. Each gas is one molecule in a box, at the same cutoff. Structures were converged on r²SCAN+rVV10's own forces, to 0.05 eV/Å, or at worst 0.1, unless a doubt says otherwise, by our optimiser, in which a learned potential only chooses the next point. Each energy is then a single point with a search for lower electronic states, magnetic ones included. The values in HSE06-D3(BJ), optB88-vdW and rev-vdW-DF2 are such single points on r²SCAN+rVV10's structures, and not those methods' own minima or saddles.", "search": "The structures were proposed by the potential PET-MAD (PET-MAD-S 1.6, learned from r²SCAN without spin), with D3(BJ) added. For binding, the whole precursor was dropped on the layer from up to 32 starts, and the lowest were briefly annealed with the layer. A reaction's own start counts as bound too, unless the potential's way in to it has a hump that would hinder it. A lower start behind such a hump is noted, or listed as a reaction if it binds by over 1.8 eV. Each search's energies count from the lowest, in DFT, of a few forms of the layer alone, among them any lower one that it had itself made. These reactions were searched, unless a note says otherwise: the sort that is fastest on the clean face and up to two others, at the roomiest places that the layer leaves, and the likeliest of a few sorts of attack on the inhibitor. For each, the precursor was lowered into the layer from up to 32 starts, held with its bonds half made, and annealed. The lowest structures were climbed to saddles, or scanned along those bonds. Where the top was low, the precursor was also drawn back out by stages, to look for a higher point on its way in. DFT then converged the best path's top and its products, but didn't follow the path between them. A saddle has a negative curvature in DFT along the reacting bonds, and may have soft unstable motions besides. Where none was reached, the top is a structure that springs held, without the springs' energy, which can lie above or below the true saddle. Where the way in has a top too, the values are for the one whose free energy at 500 K is estimated to be higher, and each rate takes whichever is higher by its own method and temperature. Where DFT's top came out low enough for the way in to matter, that way was searched again, and its hump is given if DFT has it over 0.1 eV above the top. A second learned potential also annealed some of the best structures, and its structure is used where DFT found that clearly lower. Where that had lowered a saddle much, its products were also relaxed from there, and are given if they're clearly lower. A lower pose or path, or another reaction altogether, may exist.", "states": "All of these are r²SCAN+rVV10's, unless a key names another method. An atom's number is its place in the cell, and a bonded neighbour is any atom within about 1.3 times the sum of the covalent radii, which at a saddle can be a mere contact. Energies count from the surface before the step, with any arriving gas far away. A slab's gap and edges are those of the whole thin slab at its k-points, surface states and underside included, so they aren't the material's own. The dipole is the whole cell's, and is positive where its positive end is on top. The room above a site is the mean distance to the inhibitors' nearest heavy atom from points 1.5, 3 and 4.5 Å above it, each counted up to 6 Å. Positions are those of the precursor and the atoms that hold it, with the vacuum along +z.", "rates": "Rates are by transition-state theory, from each named method's energies on r²SCAN+rVV10's structures, with a value for each temperature. The spread is the range of the methods' logarithms. rev-vdW-DF2 and optB88-vdW are close kin, so their agreement shows little. Gases are ideal, with their translation, rigid rotation, symmetry number and spin. Vibrations from the clean face are r²SCAN+rVV10's harmonic ones for the same sort of state without the inhibitor, so they leave out any entropy that crowding takes. Estimated vibrations come from a rule of ours, which turns a gas's rigid motions into soft vibrations and is fitted to calculated ones, so their prefactors are only typical ones. On 919 calculated states, most of them outside that fit, it misses the free energy's thermal part by 12% on average (about 13-fold in a rate at 280 °C), and by far more with bulky ligands, so it's shifted to match a like calculated state where there is one. Every site is taken to cover 0.2 nm², to match the calculated one, to ignore its neighbours and to trap each molecule that strikes it while it's empty. Desorption follows from that by detailed balance. “At once” marks a constant over kT/h, about 10¹³ s⁻¹, where this theory fails and no spread is given. A reaction's rate is how fast an unreacted site is converted for good, if that were its only reaction. A product can fall back until its by-product leaves, or until a further step uses it up, which is assumed to take a second. Only the time that a site spends unreacted is counted, so a rate can exceed that step's. The rate includes the wait for a molecule, so it can't exceed the collisions, and methods that all reach that limit may still differ on the barrier. Tunnelling, other conformers and a weakly bound molecule's free gliding are left out, so the spread isn't the whole error. These are single steps on an ideal face, and not rates of growth."}, "known_errors": ["This method's transition states missed our check against measurements: r²SCAN+rVV10 put 18 of 19, mostly of small molecules on silicon and metals, lower against the gas than experiments do, and was off by 0.38 eV on average (76% of their mean size, or 3.7 decades in a rate at 250 °C), and rev-vdW-DF2 by 0.30 eV (59%). A second check judged r²SCAN+rVV10's mean errors by pass marks that we fixed beforehand. Its measurements are mostly of small molecules, and its desorptions mostly of weakly bound ones, near 200 K. The 55 free-energy barriers to desorption from metals were 22% off, mostly too high, which passes, but is no better than guessing one value for all (rev-vdW-DF2 was 30% off, mostly too low, and misses). Without Au and Ag r²SCAN+rVV10's error is 32%, which would miss. The 31 on bare oxides and graphite were 18% off, which passes (rev-vdW-DF2 was 29% off, and misses). The 20 prefactors of desorption were 1.5 decades off, mostly too high, which only just passes, but is no better than guessing one value for all. The 16 free-energy barriers to a first reaction on metals were 26% off, mostly too low, which misses (rev-vdW-DF2 was 26% off, mostly too low, and misses). The 14 free-energy barriers to a layer's decomposition on metals were 51% off, mostly too high, which misses, and is no better than guessing one value for all (rev-vdW-DF2 was 50% off, and misses). The worst was four times too high, in a perfect layer that left its fragments no free site, and 3 more layers gave no value. The 10 chances that a precursor reacts at a collision were 4.2 decades off, too high in 8, which misses, and is no better than guessing one value for all (rev-vdW-DF2 was 4.0 decades off, too high in 8, and misses). About half of those references are our estimates from the dose that saturates a face, whereas the calculation is for its best site. The 12 chances that H₂ or CH₄ reacts at a collision with a metal were 1.6 decades off, too high in 12, which passes (rev-vdW-DF2 was 1.0 decades off, too high in 10, and passes). The 43 full layers' densities were 27% off, which misses. On metals the outcome was right for 42 of 43 molecules that react on heating, and 18 of 27 that leave whole, which misses. Another 5 of its slowest cases hadn't ended. No rate was checked for a precursor of Mo, Ru or Hf, on a native oxide, or for any precursor on a layer.", "The layer is one packing in a small periodic cell, on an ideal slab, and a missing molecule repeats in every cell. A real layer has a range of gaps, and boundaries and dirt, and can spread aside to make room. A co-reactant can also change it, as by hydrolysing a silane's remaining ligands. So these numbers don't say whether a real film grows. No barrier in a layer has been checked against a measurement.", "Forty cases on layers were searched again, from another seed and with twice the effort. In r²SCAN+rVV10, 76 bound states moved by 0.06 eV on average (5% of the binding), and three were lower by 0.2 to 0.9 eV. 126 reactions' tops moved by 0.15 eV (13% of their mean distance from the gas's level): 12 were lower by 0.2 to 1.3 eV, and 14 higher by 0.2 to 1.0. So the fastest rate at 250 °C moved over a hundredfold on 17 of 75 faces. Both searches share their potentials and their rules for sites, and can miss the same path.", "Outside the rates, energies are electronic ones, extrapolated to no smearing, with no zero-point, thermal or entropy terms and no spin–orbit coupling. They hold for this slab and coverage, and the slab's size wasn't varied for this case.", "These are calculated steps on ideal slabs, and no forecast of whether or where a film grows, even where the methods agree. A rule that we built on such steps called 22 of 50 published cases of selective deposition rightly (44%), where always saying “no selectivity” gets 25.", "The Si₃N₄ slab isn't in its lowest form. The values here count from the slab as it was prepared, unless they say otherwise."], "doubts": ["This is one patch of 1.2 nm² of one glass, whose sites differ from each other and from other patches'. Its top has tetrahedra that share an edge, which may be unusually reactive."], "on_the_full_layer": {"the_layer_alone": {"room_above_the_roomiest_site_Å": 2.3, "gap_eV": {"r²SCAN+rVV10": 2.79, "HSE06-D3(BJ)": 3.81}, "band_edges_from_the_vacuum_eV": {"r²SCAN+rVV10": {"highest_filled": -5.1, "lowest_empty": -2.31}, "HSE06-D3(BJ)": {"highest_filled": -5.69, "lowest_empty": -1.87}}, "dipole_e_Å": 0.11}, "binding": {"value": {"quantity": "adsorption energy of the whole precursor, which is negative where it binds", "eV": {"r²SCAN+rVV10": -1.0, "HSE06-D3(BJ)": -1.02, "optB88-vdW": -0.99, "rev-vdW-DF2": -0.82}, "agreement": "The slab's 4 methods with dispersion agree on the sign, and span 0.20 eV, or 20% of r²SCAN+rVV10's value."}, "held_by": "bonding of its Mo to an inhibitor's O", "shortest_distances_Å": {"its Mo to an inhibitor's O": 2.14}, "height_of_its_Mo_above_the_undisturbed_layer's_highest_heavy_atom_Å": 0.8, "bader_charge_of_the_bound_molecule_e": -0.16}, "reactions": [{"sort": "exchange of its Br with the face's N–H", "equation": "N–H* + MoO₂Br₂ → N–MoO₂Br* + HBr"}, {"sort": "a reaction in which the face's Si–N bond parts", "equation": "MoO₂Br₂ → MoO₂Br₂*, with new covalent bonds", "outcome": "Its products didn't keep their bonds as DFT relaxed them."}, {"sort": "an attack at the O that anchors the inhibitor, with a ligand going to the face's Si", "equation": "[C₅H₇O₂]* + MoO₂Br₂ → Br* + [C₅H₇O₂]MoO₂Br", "outcome": "DFT converged a saddle, which in the learned potential leads from the whole precursor to the products.", "doubts": ["Its way in between the inhibitors wasn't followed all the way from the gas, and may have a higher point."], "values": [{"quantity": "energy of the saddle, from the layer and the gas apart", "eV": {"r²SCAN+rVV10": 2.48, "HSE06-D3(BJ)": 2.59, "optB88-vdW": 2.35, "rev-vdW-DF2": 2.54}, "agreement": "The slab's 4 methods with dispersion agree on the sign, and span 0.24 eV, or 10% of r²SCAN+rVV10's value."}, {"quantity": "barrier, from the bound precursor to the saddle", "eV": {"r²SCAN+rVV10": 3.48, "HSE06-D3(BJ)": 3.61, "optB88-vdW": 3.34, "rev-vdW-DF2": 3.36}, "agreement": "The slab's 4 methods with dispersion span 0.27 eV, or 8% of r²SCAN+rVV10's value."}, {"quantity": "reaction energy with all the products on the surface, from the layer and the gas apart", "eV": {"r²SCAN+rVV10": -0.74, "HSE06-D3(BJ)": -0.84, "optB88-vdW": -0.75, "rev-vdW-DF2": -0.61}, "agreement": "The slab's 4 methods with dispersion agree on the sign, and span 0.23 eV, or 31% of r²SCAN+rVV10's value."}, {"quantity": "reaction energy with its last product in the gas, from the layer and the gas apart", "eV": {"r²SCAN+rVV10": 0.13, "HSE06-D3(BJ)": 0.13, "optB88-vdW": 0.33, "rev-vdW-DF2": 0.14}, "agreement": "The slab's 4 methods with dispersion agree on the sign, and span 0.20 eV, or 154% of r²SCAN+rVV10's value."}], "states": [{"state": "the reaction's top", "energy_eV": 2.48, "lengths_Å": {"Mo150–O114": 2.46, "Br153–Si71": 2.64, "Mo150–Br153": 2.57, "O114–Si71": 2.4}, "height_of_its_Mo_above_the_undisturbed_layer's_highest_heavy_atom_Å": -0.8, "bonded_neighbours_Å": {"Si71": "N70 1.74, N66 1.76, N58 1.78, Br153 2.64", "O114": "C112 1.30, Mo150 2.46", "Mo150": "O152 1.68, O151 1.69, O114 2.46, Br154 2.51, Br153 2.57, C112 2.59, C111 2.68", "Br153": "Mo150 2.57, Si71 2.64"}, "bader_charges_e": {"Si71": 2.99, "O114": -1.21, "Mo150": 2.33, "Br153": -0.48}, "gap_eV": {"r²SCAN+rVV10": 1.56, "HSE06-D3(BJ)": 2.45}, "dipole_e_Å": -0.07}, {"state": "the products on the surface", "energy_eV": -0.74, "lengths_Å": {"Mo150–O114": 2.05, "Br153–Si71": 2.24, "Mo150–Br153": 4.47, "O114–Si71": 5.29}, "height_of_its_Mo_above_the_undisturbed_layer's_highest_heavy_atom_Å": 0.6, "bonded_neighbours_Å": {"Si71": "N66 1.75, N70 1.77, N58 1.79, Br153 2.24", "O114": "C112 1.28, Mo150 2.05", "Mo150": "O152 1.69, O151 1.69, O114 2.05, O110 2.07, Br154 2.48", "Br153": "Si71 2.24"}, "bader_charges_e": {"Si71": 3.07, "O114": -1.19, "Mo150": 2.58, "Br153": -0.72}, "gap_eV": {"r²SCAN+rVV10": 1.17, "HSE06-D3(BJ)": 2.1}, "dipole_e_Å": 0.24}, {"state": "the surface without what leaves", "energy_eV": 0.13, "lengths_Å": {"Br153–Si71": 2.24}, "bonded_neighbours_Å": {"Si71": "N66 1.75, N70 1.76, N58 1.79, Br153 2.24", "Br153": "Si71 2.24"}, "bader_charges_e": {"Si71": 3.07, "Br153": -0.73}, "gap_eV": {"r²SCAN+rVV10": 2.84, "HSE06-D3(BJ)": 3.86}, "dipole_e_Å": 0.36}]}], "not_searched": ["The clean face's reaction N–H* + MoO₂Br₂ → N–MoOBr₂(OH)* wasn't searched here."], "rates": {"celsius": [250, 400, 550], "gas_pressure_Pa": 10, "log10_collisions_with_a_site_per_second": [4.1, 4.1, 4.0], "the_whole_molecule": {"vibrations": "estimated", "entropy_of_adsorption_J_per_mol_K_at_400_C_and_1_bar": -180, "desorption": {"log10_prefactor_per_second_at_400_C": 17.2, "arrhenius_activation_energy_eV_at_400_C": {"r²SCAN+rVV10": 0.96, "rev-vdW-DF2": 0.78, "optB88-vdW": 0.96, "HSE06-D3(BJ)": 0.99}, "log10_rate_constant_per_second": {"r²SCAN+rVV10": [7.9, 10.0, 11.3], "rev-vdW-DF2": [9.7, 11.4, 12.4], "optB88-vdW": [8.0, 10.1, 11.4], "HSE06-D3(BJ)": [7.7, 9.8, 11.2], "spread": [2.0, 1.6, 1.2]}}, "log10_share_of_sites_taken_if_it_did_not_react": {"r²SCAN+rVV10": [-3.8, -5.9, -7.3], "rev-vdW-DF2": [-5.5, -7.3, -8.4], "optB88-vdW": [-3.9, -6.0, -7.3], "HSE06-D3(BJ)": [-3.5, -5.8, -7.1], "spread": [2.0, 1.5, 1.3]}}, "reactions": [{"equation": "N–H* + MoO₂Br₂ → N–MoO₂Br* + HBr"}, {"equation": "[C₅H₇O₂]* + MoO₂Br₂ → Br* + [C₅H₇O₂]MoO₂Br, where the inhibitor's group is in square brackets", "vibrations": "estimated", "over_its_transition_state_from_the_bound_molecule": {"log10_prefactor_per_second_at_400_C": 13.2, "log10_rate_constant_per_second": {"r²SCAN+rVV10": [-20.8, -13.3, -8.4], "rev-vdW-DF2": [-19.7, -12.4, -7.7], "optB88-vdW": [-19.5, -12.2, -7.6], "HSE06-D3(BJ)": [-22.1, -14.3, -9.3], "spread": [2.6, 2.1, 1.7]}}, "log10_rate_per_site_per_second_if_it_were_the_only_reaction": {"r²SCAN+rVV10": [-24.6, -19.2, -15.7], "rev-vdW-DF2": [-25.2, -19.7, -16.1], "optB88-vdW": [-23.3, -18.2, -14.9], "HSE06-D3(BJ)": [-25.7, -20.0, -16.4], "spread": [2.4, 1.8, 1.5]}}]}}, "on_the_layer_with_one_molecule_missing": {"the_layer_alone": {"room_above_the_roomiest_site_Å": 3.8, "gap_eV": {"r²SCAN+rVV10": 2.86, "HSE06-D3(BJ)": 3.88}, "band_edges_from_the_vacuum_eV": {"r²SCAN+rVV10": {"highest_filled": -5.27, "lowest_empty": -2.4}, "HSE06-D3(BJ)": {"highest_filled": -5.87, "lowest_empty": -1.99}}, "dipole_e_Å": 0.0}, "binding": {"value": {"quantity": "adsorption energy of the whole precursor, which is negative where it binds", "eV": {"r²SCAN+rVV10": -1.01, "HSE06-D3(BJ)": -0.98, "optB88-vdW": -1.05, "rev-vdW-DF2": -0.8}, "agreement": "The slab's 4 methods with dispersion agree on the sign, and span 0.25 eV, or 25% of r²SCAN+rVV10's value."}, "held_by": "bonding of its Mo to an inhibitor's O and hydrogen bonding of its O to the face's H", "shortest_distances_Å": {"its O to the face's H": 2.23, "its Mo to an inhibitor's O": 2.16}, "height_of_its_Mo_above_the_undisturbed_layer's_highest_heavy_atom_Å": -0.5, "bader_charge_of_the_bound_molecule_e": -0.15}, "reactions": [{"sort": "exchange of its Br with the face's N–H", "equation": "N–H* + MoO₂Br₂ → N–MoO₂Br* + HBr"}, {"sort": "a reaction in which the face's Si–N bond parts", "equation": "MoO₂Br₂ → MoO₂Br₂*, with new covalent bonds", "outcome": "DFT converged a saddle. On the way in between the inhibitors, the potential found no hump that lay above both its own top of the reaction and a level 1.1 eV under the gas.", "doubts": ["Some of these results are doubtful; see the notes after them."], "values": [{"quantity": "energy of the saddle, from the layer and the gas apart", "eV": {"r²SCAN+rVV10": 1.03, "HSE06-D3(BJ)": 0.93, "optB88-vdW": 0.92, "rev-vdW-DF2": 1.14}, "agreement": "The slab's 4 methods with dispersion agree on the sign, and span 0.22 eV, or 21% of r²SCAN+rVV10's value."}, {"quantity": "barrier, from the bound precursor to the saddle", "eV": {"r²SCAN+rVV10": 2.04, "HSE06-D3(BJ)": 1.91, "optB88-vdW": 1.96, "rev-vdW-DF2": 1.94}, "agreement": "The slab's 4 methods with dispersion span 0.13 eV, or 6% of r²SCAN+rVV10's value."}, {"quantity": "that top less the same reaction's on the clean face, each from its own reactants apart, in its own cell and at its own best site, which needn't be the same one", "eV": {"r²SCAN+rVV10": 1.3, "HSE06-D3(BJ)": 1.36, "optB88-vdW": 1.2, "rev-vdW-DF2": 1.3}, "agreement": "The slab's 4 methods with dispersion agree on the sign, and span 0.16 eV, or 12% of r²SCAN+rVV10's value."}, {"quantity": "reaction energy with all the products on the surface, from the layer and the gas apart", "eV": {"r²SCAN+rVV10": -1.1, "HSE06-D3(BJ)": -1.16, "optB88-vdW": -1.08, "rev-vdW-DF2": -0.79}, "agreement": "The slab's 4 methods with dispersion agree on the sign, and span 0.37 eV, or 34% of r²SCAN+rVV10's value."}], "states": [{"state": "the reaction's top", "energy_eV": 1.03, "lengths_Å": {"O141–Si62": 1.77, "Si62–N94": 2.38, "Mo139–N94": 2.1}, "height_of_its_Mo_above_the_undisturbed_layer's_highest_heavy_atom_Å": -2.0, "bonded_neighbours_Å": {"Si62": "N68 1.70, N56 1.82, N48 1.93, N94 2.38, O141 1.77", "N94": "H95 1.02, H96 1.05, Mo139 2.10, Si62 2.38", "Mo139": "O140 1.66, O141 1.81, N94 2.10, Br142 2.43, Br143 2.45", "O141": "Si62 1.77, Mo139 1.81"}, "bader_charges_e": {"Si62": 3.11, "N94": -1.29, "Mo139": 2.4, "O141": -1.2}, "gap_eV": {"r²SCAN+rVV10": 0.52, "HSE06-D3(BJ)": 1.36}, "dipole_e_Å": -0.22}, {"state": "the products on the surface", "energy_eV": -1.1, "lengths_Å": {"O141–Si62": 1.65, "Si62–N94": 4.47, "Mo139–N94": 1.9}, "height_of_its_Mo_above_the_undisturbed_layer's_highest_heavy_atom_Å": -2.1, "bonded_neighbours_Å": {"Si62": "O141 1.65, N68 1.70, N56 1.80, N48 1.84", "N94": "H95 1.02, H96 1.04, Mo139 1.90", "Mo139": "O140 1.66, O141 1.89, N94 1.90, Br142 2.55, Br143 2.59", "O141": "Si62 1.65, Mo139 1.89"}, "bader_charges_e": {"Si62": 3.21, "N94": -1.18, "Mo139": 2.47, "O141": -1.38}, "gap_eV": {"r²SCAN+rVV10": 1.69, "HSE06-D3(BJ)": 2.6}, "dipole_e_Å": -0.43}], "notes_on_the_results": {"doubts": ["Its saddle wasn't followed down to the reactants and the products."]}}, {"sort": "an attack at the O that anchors the inhibitor, with a ligand going to the face's Si", "equation": "[C₅H₇O₂]* + MoO₂Br₂ → Br* + [C₅H₇O₂]MoO₂Br"}], "not_searched": ["The clean face's reaction N–H* + MoO₂Br₂ → N–MoOBr₂(OH)* wasn't searched here."], "rates": {"celsius": [250, 400, 550], "gas_pressure_Pa": 10, "log10_collisions_with_a_site_per_second": [4.1, 4.1, 4.0], "the_whole_molecule": {"vibrations": "estimated", "entropy_of_adsorption_J_per_mol_K_at_400_C_and_1_bar": -180, "desorption": {"log10_prefactor_per_second_at_400_C": 17.2, "arrhenius_activation_energy_eV_at_400_C": {"r²SCAN+rVV10": 0.98, "rev-vdW-DF2": 0.76, "optB88-vdW": 1.01, "HSE06-D3(BJ)": 0.95}, "log10_rate_constant_per_second": {"r²SCAN+rVV10": [7.8, 9.9, 11.2], "rev-vdW-DF2": [9.9, 11.5, 12.6], "optB88-vdW": [7.5, 9.7, 11.0], "HSE06-D3(BJ)": [8.1, 10.2, 11.4], "spread": [2.4, 1.8, 1.6]}}, "log10_share_of_sites_taken_if_it_did_not_react": {"r²SCAN+rVV10": [-3.6, -5.8, -7.2], "rev-vdW-DF2": [-5.7, -7.5, -8.5], "optB88-vdW": [-3.3, -5.6, -7.0], "HSE06-D3(BJ)": [-4.0, -6.1, -7.4], "spread": [2.4, 1.9, 1.5]}}, "reactions": [{"equation": "N–H* + MoO₂Br₂ → N–MoO₂Br* + HBr"}, {"equation": "MoO₂Br₂ → MoO₂Br₂*, with new covalent bonds", "vibrations": "estimated", "over_its_transition_state_from_the_bound_molecule": {"log10_prefactor_per_second_at_400_C": 13.2, "log10_rate_constant_per_second": {"r²SCAN+rVV10": [-7.0, -2.5, 0.4], "rev-vdW-DF2": [-6.0, -1.7, 1.0], "optB88-vdW": [-6.3, -1.9, 0.8], "HSE06-D3(BJ)": [-5.7, -1.5, 1.2], "spread": [1.3, 1.0, 0.8]}}, "log10_rate_per_site_per_second_if_it_were_the_only_reaction": {"r²SCAN+rVV10": [-10.7, -8.4, -7.1], "rev-vdW-DF2": [-11.7, -9.2, -8.6], "optB88-vdW": [-9.6, -7.5, -6.9], "HSE06-D3(BJ)": [-9.7, -7.6, -6.6], "spread": [2.1, 1.7, 2.0]}}, {"equation": "[C₅H₇O₂]* + MoO₂Br₂ → Br* + [C₅H₇O₂]MoO₂Br, where the inhibitor's group is in square brackets", "vibrations": "estimated", "over_its_transition_state_from_the_bound_molecule": {"log10_prefactor_per_second_at_400_C": 13.2, "log10_rate_constant_per_second": {"r²SCAN+rVV10": [-14.0, -7.9, -4.1], "rev-vdW-DF2": [-12.6, -6.9, -3.2], "optB88-vdW": [-13.1, -7.2, -3.5], "HSE06-D3(BJ)": [-13.1, -7.2, -3.5], "spread": [1.4, 1.0, 0.9]}}, "log10_rate_per_site_per_second_if_it_were_the_only_reaction": {"r²SCAN+rVV10": [-17.6, -13.8, -11.3], "rev-vdW-DF2": [-18.4, -14.4, -11.7], "optB88-vdW": [-16.4, -12.8, -10.5], "HSE06-D3(BJ)": [-17.1, -13.3, -10.9], "spread": [2.0, 1.6, 1.2]}}]}}, "run_times": ["annealing of the layer with the learned potential PET-MAD and D3(BJ), 2 runs (138 to 149 atoms): 452 to 806 s each on 16 vCPUs (AMD EPYC).", "search for the precursor's poses on the layer with the learned potential PET-MAD and D3(BJ), 2 runs (143 to 154 atoms): 740 to 785 s each on 16 vCPUs (AMD EPYC).", "search for the precursor's reaction in the layer with the learned potential PET-MAD and D3(BJ), 6 runs (143 to 154 atoms): 2,827 to 5,025 s each on 16 vCPUs (AMD EPYC).", "r²SCAN+rVV10 relaxation of a molecule in the DFT code, with the learned potential PET-MAD choosing the steps, 2 runs (2 to 5 atoms): 19 to 25 s each on 8 vCPUs (AMD EPYC, Intel Xeon).", "r²SCAN+rVV10 single point of a molecule in the DFT code, with a search for lower electronic states, 2 runs (2 to 5 atoms): 16 to 58 s each on 8 vCPUs (AMD EPYC, Intel Xeon).", "r²SCAN+rVV10 relaxation, with the learned potential PET-MAD choosing the steps, 28 runs (125 to 154 atoms): 25 to 227 s each on 16 vCPUs (AMD EPYC, Intel Xeon).", "anneals by molecular dynamics, and relaxations with a learned potential, and not DFT, 8 runs (143 to 154 atoms): 105 to 205 s each on one shared H100.", "r²SCAN+rVV10 single point, with a search for lower electronic states, 18 runs (125 to 154 atoms): 49 to 320 s each on 16 vCPUs (AMD EPYC, Intel Xeon).", "r²SCAN+rVV10 search for a saddle in the DFT code, with the learned potential PET-MAD choosing the steps, 6 runs (143 to 154 atoms): 66 to 271 s each on 16 vCPUs (AMD EPYC, Intel Xeon).", "r²SCAN+rVV10 relaxation of a molecule in the DFT code, with the learned potential PET-MAD choosing the steps, 2 runs (18 atoms): 67 to 193 s each on 16 vCPUs (AMD EPYC, Intel Xeon).", "r²SCAN+rVV10 single point of a molecule in the DFT code, with a search for lower electronic states, 2 runs (18 atoms): 52 to 77 s each on 16 vCPUs (AMD EPYC).", "rev-vdW-DF2 single point, with a search for lower electronic states, 3 runs (138 to 152 atoms): 39 to 54 s each on 16 vCPUs (AMD EPYC).", "optB88-vdW single point, with a search for lower electronic states, 3 runs (138 to 152 atoms): 45 to 63 s each on 16 vCPUs (AMD EPYC, Intel Xeon).", "HSE06-D3(BJ) single point, with a search for lower electronic states, 2 runs (138 to 149 atoms): 17 to 19 s each on one H200.", "rev-vdW-DF2 single point of a molecule in the DFT code, with a search for lower electronic states, 2 runs (2 to 5 atoms): 26 to 88 s each on 8 vCPUs (AMD EPYC, Intel Xeon).", "optB88-vdW single point of a molecule in the DFT code, with a search for lower electronic states, 2 runs (2 to 5 atoms): 15 to 45 s each on 8 vCPUs (AMD EPYC, Intel Xeon).", "HSE06-D3(BJ) single point of a molecule in the DFT code, with a search for lower electronic states, 2 runs (2 to 5 atoms): 53 to 97 s each on 8 vCPUs (Intel Xeon).", "rev-vdW-DF2 single point of a molecule in the DFT code, with a search for lower electronic states, 2 runs (18 atoms): 26 to 30 s each on 16 vCPUs (Intel Xeon).", "optB88-vdW single point of a molecule in the DFT code, with a search for lower electronic states, 2 runs (18 atoms): 29 to 55 s each on 16 vCPUs (Intel Xeon).", "HSE06-D3(BJ) single point of a molecule in the DFT code, with a search for lower electronic states, 2 runs (18 atoms): 32 to 96 s each on 16 vCPUs (AMD EPYC, Intel Xeon).", "rev-vdW-DF2 single points on 7 structures in the DFT code, with a search for lower electronic states (154 atoms): 512 s on 16 vCPUs (Intel Xeon).", "optB88-vdW single points on 7 structures in the DFT code, with a search for lower electronic states (154 atoms): 357 s on 16 vCPUs (AMD EPYC).", "HSE06-D3(BJ) single points on 7 structures in the DFT code, with a search for lower electronic states (154 atoms): 2,148 s on 16 vCPUs (Intel Xeon).", "r²SCAN+rVV10 held relaxation, with the learned potential PET-MAD choosing the steps, 2 runs (143 atoms): 46 to 82 s each on 16 vCPUs (AMD EPYC, Intel Xeon).", "rev-vdW-DF2 single points on 8 structures in the DFT code, with a search for lower electronic states (143 atoms): 453 s on 16 vCPUs (Intel Xeon).", "optB88-vdW single points on 8 structures in the DFT code, with a search for lower electronic states (143 atoms): 283 s on 16 vCPUs (AMD EPYC).", "HSE06-D3(BJ) single points on 8 structures in the DFT code, with a search for lower electronic states (143 atoms): 2,759 s on 16 vCPUs (Intel Xeon).", "HSE06-D3(BJ) single point, with a search for lower electronic states (152 atoms): 133 s on 16 vCPUs (AMD EPYC).", "ωB97M-V single point, with a search for lower electronic states (152 atoms): 894 s on 16 vCPUs (Intel Xeon).", "search for the precursor's way in between the inhibitors with the learned potential PET-MAD and D3(BJ) (154 atoms): 826 s on 16 vCPUs (Intel Xeon)."]}